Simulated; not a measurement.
{"formula": "Ag2ZnSnTe2S2", "space_group": "Fmm2", "property": "Seebeck coefficient against doping and temperature", "of": {"carriers": "holes"}, "method": {"name": "Boltzmann equation at a constant relaxation time, on r²SCAN's bands with spin–orbit coupling and without rVV10", "program": "The DFT code and BoltzTraP2 26.3.1", "known_error": "In our tests on six undoped semimetals at 300 K, it had the wrong sign in four, and missed the measured coefficients by 9 to 177 μV/K. In later tests with the DFT code on ScAs and WSi₂, whose bands overlap by over 1 eV, it had the right signs, and missed their small coefficients by up to 7 μV/K. In our tests on 18 doped crystals with gaps under 1 eV in r²SCAN, it missed 76 measured coefficients by 24 μV/K in the median, and nine in ten by under 100."}, "notes": ["BoltzTraP2 interpolated the bands from 477 k-points that symmetry leaves distinct, and misses further points near the edges by about 2 meV.", "Each mass is that of one parabolic band with as many holes and the same conductivity or Seebeck coefficient. Those are of the holes alone, and count the undoped crystal's own among them.", "While one sign of carrier conducts, the coefficient depends on how the relaxation time changes with energy, and not on its length. The second set of values has scattering in proportion to the density of states, which in doped crystals missed measurements by more, nearly always falling short, and sometimes had the wrong sign. Among undoped semimetals it had the measured sign in CoSi, NbP, NbAs, TaAs and ScAs, but on r²SCAN's bands not in Fe₂VAl.", "The highest power factor is sought among the dopings of 10¹⁷ to 10²¹ per cm³ that give the coefficient the carriers' own sign, and leave the Fermi level within 0.5 eV of the overlap.", "Doping only moves the Fermi level in the static crystal's bands, which is crude at 10²¹ per cm³. Phonon drag and polarons are left out, and whether the crystal can be so doped or so heated isn't calculated.", "The remaining notes are on the crystal's structure and ground state.", "r²SCAN+rVV10 puts Cu's and Ag's filled d levels too high, so such a compound's gap is typically 0.6 to 1.1 eV too narrow, and can close."], "caution": "Some of these results are doubtful; see the notes after them.", "structure": {"cell": {"a": 8.039, "b": 8.58, "c": 12.425}, "sites": [["Ag", "8b", 0.25, 0.25, 0], ["Zn", "4a", 0, 0, 0.2076], ["Sn", "4a", 0, 0, 0.7222], ["Te", "8c", 0, 0.2347, 0.3451], ["S", "8d", 0.2492, 0, 0.1051]], "relaxed_in": "r²SCAN+rVV10", "starting_structure": "a calculated one from the Open Quantum Materials Database"}, "values": {"net_doping_per_cm3": [1e+18, 1e+19, 1e+20, 1e+21], "seebeck_coefficient_microvolt_per_K": {"300 K": [19, 55, 165, 54], "600 K": [12, 28, 139, 91], "900 K": [8, 16, 82, 110]}, "seebeck_coefficient_with_scattering_by_density_of_states_microvolt_per_K": {"300 K": [-60, -76, -93, 57], "600 K": [-31, -34, -55, 66], "900 K": [-25, -26, -30, 54]}, "seebeck_coefficient_by_axis_microvolt_per_K": {"a": {"300 K": [107, 145, 194, 55], "600 K": [136, 151, 211, 94], "900 K": [137, 143, 184, 116]}, "b": {"300 K": [-63, -51, 38, 29], "600 K": [-128, -125, -74, 45], "900 K": [-164, -163, -150, 20]}, "c": {"300 K": [-83, -74, 40, 60], "600 K": [-116, -113, -59, 83], "900 K": [-113, -112, -94, 72]}}, "conductivity_over_relaxation_time_1e18_per_ohm_m_s": {"300 K": [2.4, 2.5, 5.1, 42], "600 K": [5.7, 5.6, 7.1, 41], "900 K": [10, 10, 11, 39]}, "conductivity_over_relaxation_time_by_axis_1e18_per_ohm_m_s": {"a": {"300 K": [3.7, 4.1, 12, 120], "600 K": [8.9, 9.3, 16, 110], "900 K": [17, 17, 22, 110]}, "b": {"300 K": [2.3, 2.1, 2.0, 6.3], "600 K": [5.2, 4.9, 3.5, 5.7], "900 K": [9.4, 9.1, 7.0, 5.6]}, "c": {"300 K": [1.3, 1.1, 0.91, 4.7], "600 K": [2.9, 2.8, 2.0, 4.6], "900 K": [4.7, 4.5, 3.7, 4.6]}}, "undoped_seebeck_coefficient_microvolt_per_K": {"300 K": 15, "600 K": 10, "900 K": 8}, "undoped_seebeck_coefficient_with_scattering_by_density_of_states_microvolt_per_K": {"300 K": -58, "600 K": -30, "900 K": -25}, "undoped_seebeck_coefficient_by_axis_microvolt_per_K": {"a": {"300 K": 102, "600 K": 134, "900 K": 136}, "b": {"300 K": -64, "600 K": -129, "900 K": -164}, "c": {"300 K": -84, "600 K": -116, "900 K": -113}}, "undoped_conductivity_over_relaxation_time_1e18_per_ohm_m_s": {"300 K": 2.4, "600 K": 5.7, "900 K": 10}, "undoped_conductivity_over_relaxation_time_by_axis_1e18_per_ohm_m_s": {"a": {"300 K": 3.6, "600 K": 8.8, "900 K": 17}, "b": {"300 K": 2.4, "600 K": 5.2, "900 K": 9.4}, "c": {"300 K": 1.3, "600 K": 2.9, "900 K": 4.7}}, "undoped_carriers_of_each_sign_per_cm3": {"300 K": 1.4e+19, "600 K": 4.3e+19, "900 K": 9.5e+19}, "fermi_level_below_the_valence_band_top_eV": {"300 K": [-0.02, 0.0, 0.05, 0.18], "600 K": [-0.06, -0.05, 0.0, 0.18], "900 K": [-0.08, -0.08, -0.03, 0.17]}, "conductivity_mass_in_electron_masses": {"300 K": [0.64, 0.64, 0.65, 0.67], "600 K": [0.66, 0.66, 0.66, 0.7], "900 K": [0.69, 0.69, 0.69, 0.73]}, "seebeck_mass_in_electron_masses": {"300 K": [1.9, 2.0, 2.3, 1.8], "600 K": [2.1, 2.1, 2.1, 1.6], "900 K": [1.8, 1.8, 1.8, 1.5]}, "highest_power_factor_over_relaxation_time_1e10_W_per_m_K2_s": {"300 K": 24, "600 K": 42, "900 K": 50}, "doping_at_that_power_factor_per_cm3": {"300 K": 3e+20, "600 K": 5e+20, "900 K": 7e+20}, "seebeck_coefficient_at_that_power_factor_microvolt_per_K": {"300 K": 126, "600 K": 137, "900 K": 129}, "overlap_of_these_bands_eV": 0.07}, "ground_state": {"method": "r²SCAN+rVV10", "program": "dft", "energy_above_hull_meV_per_atom": 114, "magnetic_order": "none"}, "notes_on_the_results": {"notes": ["The undoped crystal's own electrons and holes change the coefficient by 10 μV/K or more up to 10²⁰ per cm³ at 300 K, up to 10²⁰ at 600 K and up to 10²⁰ at 900 K, and the second set's often at heavier doping and lower temperature too. Those values hang on the overlap, and on giving electrons and holes the same relaxation time. r²SCAN can close a real gap. HSE06 gives these bands a gap of 0.24 eV.", "The bands have an overlap of 0.07 eV, against an overlap of 0.12 eV without spin–orbit coupling. A narrow gap or an overlap can change much with the method, and these results with it.", "Within 0.3 eV of their top, the valence bands have maxima at a point near k = (1, 0.14, 0) (2 valleys, in one spin–orbit branch) and at a point near k = (0, 0.11, 0) (2 valleys, in one spin–orbit branch, 0.06 eV lower). Here k is in the reciprocal axes of the conventional cell. Valleys with a barrier of under 15 meV between them count as one. Where the coupling parts the spins, a valley that is named for a point may lie beside it.", "If the real crystal has a gap, even HSE06 may leave it too narrow or closed, since the structure was relaxed without one, which can move the bonds that set it.", "The undoped values hang on the overlap, and the coefficient above all on the assumption that electrons and holes have the same relaxation time. At 300, 600 and 900 K the two sets disagree even in its sign, so the bands alone don't settle it.", "The values without an axis are for grains of all orientations side by side. It can conduct under 5% as well along c as it does at best, so the coefficient there is of little use, and a few carriers of the other sign can set it."]}, "run_times": {"this_property": ["r²SCAN single point, 2 runs (8 atoms): 11 s (45 k-points) and 41 s (384 k-points) on 4 vCPUs (Intel Xeon).", "r²SCAN single point with band energies, 4 runs (8 atoms, 200 k-points): from 11 s (bands at 18 k-points) to 3.1 min (bands at 602 k-points) on 4 vCPUs, summing to 4.2 min.", "r²SCAN+SOC single point with band energies, 4 runs (8 atoms, 245 k-points): from 30 s (bands at 42 k-points) to 65 s (bands at 253 k-points) on 16 vCPUs (AMD EPYC), summing to 3.0 min.", "BoltzTraP2, band interpolation and Boltzmann transport (8 atoms, 8 bands, 477 irreducible k-points): 13 s on 4 vCPUs (Intel Xeon).", "BoltzTraP2, band interpolation and search for valleys (8 atoms, 8 bands, 477 irreducible k-points): 11 s on 4 vCPUs (Intel Xeon).", "Together these used 71 vCPU-minutes."]}}